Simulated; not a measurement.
{"formula": "ZnCo2SbO6", "space_group": "P1", "property": "effective masses", "method": {"name": "r²SCAN+U without spin–orbit coupling or phonons, as the bare bands' conductivity masses, averaged over each edge's carriers at 300 K", "program": "The DFT code and BoltzTraP2 26.3.1"}, "notes": ["A carrier's mass is the harmonic mean over directions.", "The distance to the next band is the least at one k-point, among the states within 0.1 eV of the edge.", "The moments are held in their order, which a real crystal may have lost at 300 K. Another order, even of nearly the same energy, can halve or double a heavy mass.", "These masses can depend strongly on the U, and with the same U two codes differed by a quarter in one of our tests. Real carriers in such a crystal may hop as small polarons, which are left out.", "The remaining notes are on the crystal's structure and ground state.", "In our tests on oxides, the gap in r²SCAN with a U missed measured ones by 0.5 eV on average, and was about as often too wide as too narrow.", "r²SCAN+U can choose the wrong magnetic order, or give one to a crystal that really has none.", "With a U, an order of the d orbitals can distort a crystal far more than it really does."], "caution": "Some of these results are doubtful; see the notes after them.", "values": {"electron_mass_mₑ": 4.1, "electron_masses_by_direction_mₑ": {"at 4° from c": 1.7, "at 15° from a": 7.7, "at 15° from the normal to the ac plane": 35}, "electron_density_of_states_mass_mₑ": 7.1, "effective_density_of_conduction_states_at_300_K_per_cm3": 4.7e+20, "distance_to_the_next_conduction_band_of_its_spin_eV": 1.36, "hole_mass_mₑ": 3.8, "hole_masses_by_direction_mₑ": {"at 17° from the normal to the bc plane": 2.1, "at 3° from c": 4.9, "at 20° from [110]": 9.6}, "hole_density_of_states_mass_mₑ": 3.8, "effective_density_of_valence_states_at_300_K_per_cm3": 1.9e+20, "distance_to_the_next_valence_band_of_its_spin_eV": 0.29}, "structure": {"cell": {"a": 5.08, "b": 5.136, "c": 5.46, "alpha": 62.25, "beta": 89.51, "gamma": 61.36}, "sites": [["Zn", "1a", 0, 0, 0], ["Co", "1a", 0.2677, 0.4615, 0.8158], ["Co", "1a", 0.7824, 0.4331, 0.3636], ["Sb", "1a", 0.4748, 0.0449, 0.439], ["O", "1a", 0.0738, 0.5222, 0.1682], ["O", "1a", 0.2024, 0.9317, 0.6584], ["O", "1a", 0.3899, 0.941, 0.1521], ["O", "1a", 0.5814, 0.2403, 0.6328], ["O", "1a", 0.6865, 0.2511, 0.1632], ["O", "1a", 0.8598, 0.5715, 0.6217]], "relaxed_in": "r²SCAN+U (U = 2.3 eV on Co)", "starting_structure": "a calculated one from the Alexandria database"}, "ground_state": {"method": "r²SCAN+U", "program": "dft", "energy_above_hull_meV_per_atom": 97, "magnetic_order": "antiferromagnetic"}, "notes_on_the_results": {"notes": ["The gap of these bands, 0.77 eV, is well under HSE06's, 3.14, but HSE06 can overstate the gaps of such compounds, so either may be the nearer.", "The magnetic cell is twice as large as the crystal's primitive cell. That folds the bands, so the next band can be the same one, brought from another wavevector.", "The remaining notes are on the crystal's structure and ground state.", "The crystal's relaxation began in space group R3 with 10 atoms in the primitive cell, and didn't keep that symmetry."], "on_the_method": {"known_error": "We have no test on magnets or on bands as narrow as its electrons' and holes', whose masses depend strongly on the functional and the U, and whose real carriers often hop as small polarons."}}, "run_times": {"this_property": ["r²SCAN+U single point with band energies, 6 runs (20 atoms, 192 k-points, spin-polarised): from 50 s (bands at 1 k-point) to 2.5 min (bands at 320 k-points) on 16 vCPUs (AMD EPYC), summing to 10 min.", "BoltzTraP2, band interpolation and Boltzmann transport (20 atoms, 8 bands, 562 irreducible k-points): 9 s on 4 vCPUs (AMD EPYC).", "Together these used 2.7 vCPU-hours."]}}